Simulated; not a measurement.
{"material": "amorphous Ba₀.₇Ti₀.₃O₁.₃ on 4H-SiC", "family": "amorphous insulators on GaN and silicon carbide", "design": {"channel": "4H-SiC", "host": "Ba", "guest": "Ti", "share": 0.3, "nitrogen": 0}, "what": "one periodic stack of amorphous Ba₀.₇Ti₀.₃O₁.₃ and 4H-SiC(0001), with two interfaces", "formula": "Ba28Ti12C120H24O64Si120", "method": "Quenched from the melt with the learned potential PET-MAD, and partly relaxed in r²SCAN with the channel's inner planes held. The barriers use this stack's line-up, HSE06 edges for the channel, and dielectric-dependent PBE0 edges for the vibrating glass. The channel is two mirrored halves, whose backs are capped with hydrogen and face each other across a gap.", "check_against_measurements": {"summary": "Barriers for holes were compared with 18 photoemission values from three groups, mostly of simple oxides on GaN. A change of insulator within one group's values was 0.63 eV off, against 1.03 eV for predicting no change, but among the metal oxides alone it was hardly better than predicting no change. Barriers for electrons failed the same check (1.6 eV off, no better than no change), and oxynitrides, the interface's own dipole and the other properties are unchecked.", "properties": {"barrier for holes": {"bar": "missed, with an error in a change of 0.63 eV, where 0.5 was allowed and predicting no change gives 1.03", "least_change_taken_as_resolved": "0.65 eV"}}, "failed": {"barrier for electrons": "an error in a change of 1.63 eV, against a bar of 0.50 and 1.60 for predicting no change"}}, "known_limit": "Against 12 measured cases on GaN and SiC, ten of this method's conduction edges were within about 0.8 eV, as often high as low. MgO's was about 3 eV too low, and that of an oxide of Al and Ti 1.5 eV too high. So a change in the barrier for electrons between insulators was no better than predicting none.", "caveats": ["By our own rule, a cell is partly crystallised if its cations' strongest Bragg peak is over half a perfect crystal's. Glassy ones have 0.15 to 0.4 of it, and some lie between.", "The hybrid's gaps of these glasses can miss those of real films by about 2 eV either way. Silica's is 9.9 eV against a measured 8.9 (Afanas'ev and Stesmans, 2000), and MgO's barriers on GaN are 2.3 eV for holes and 0.1 for electrons, against a measured 1.2 and 2.8 (Supardan and colleagues, 2019)."], "quench_ps": 13.8, "partly_crystallised": false, "strongest_bragg_peak_of_the_cations": 0.301, "barriers_ev": {"electrons": 0.805, "holes": 1.235}, "r2scan_gap_at_one_k_point_ev": 0.289, "largest_force_left_ev_angstrom": 0.063, "structure_from_learned_potential": {"lattice_angstrom": [[9.228, 5.328, 0.0], [-9.228, 5.328, 0.0], [0.0, 0.0, 49.886]], "sites_fractional": [["Si", 0.9993, 0.5043, 0.5506], ["Si", 0.1607, 0.834, 0.5497], ["Si", 0.9999, 0.006, 0.5487], ["Si", 0.1693, 0.3359, 0.5506], ["Si", 0.329, 0.667, 0.5521], ["Si", 0.3356, 0.1643, 0.551], ["Si", 0.5021, 0.5072, 0.5512], ["Si", 0.6658, 0.8348, 0.55], ["Si", 0.5025, 0.0018, 0.551], ["Si", 0.6645, 0.3347, 0.5394], ["Si", 0.8312, 0.6718, 0.55], ["Si", 0.8384, 0.1802, 0.5512], ["C", 0.1642, 0.6693, 0.5374], ["C", 0.3331, 0.9985, 0.5376], ["C", 0.1699, 0.1686, 0.5374], ["C", 0.3354, 0.5034, 0.5379], ["C", 0.4987, 0.8339, 0.5378], ["C", 0.4975, 0.3367, 0.5372], ["C", 0.6666, 0.669, 0.5369], ["C", 0.8323, 0.0068, 0.538], ["C", 0.6672, 0.1682, 0.5364], ["C", 0.8322, 0.5043, 0.5369], ["C", 0.9963, 0.8358, 0.5366], ["C", 0.0036, 0.3398, 0.5372], ["Si", 0.167, 0.667, 0.4995], ["Si", 0.3327, 0.9988, 0.4995], ["Si", 0.167, 0.1667, 0.4994], ["Si", 0.3338, 0.5013, 0.4998], ["Si", 0.4989, 0.8327, 0.4997], ["Si", 0.498, 0.334, 0.4983], ["Si", 0.6663, 0.6673, 0.4991], ["Si", 0.8332, 0.0015, 0.4995], ["Si", 0.6668, 0.1654, 0.4981], ["Si", 0.8346, 0.502, 0.4981], ["Si", 0.9992, 0.8339, 0.4989], ["Si", 0.0014, 0.3346, 0.4994], ["C", 0.1667, 0.5, 0.4864], ["C", 0.3333, 0.8333, 0.4864], ["C", 0.1667, 1.0, 0.4864], ["C", 0.3333, 0.3333, 0.4864], ["C", 0.5, 0.6667, 0.4864], ["C", 0.5, 0.1667, 0.4864], ["C", 0.6667, 0.5, 0.4864], ["C", 0.8333, 0.8333, 0.4864], ["C", 0.6667, 1.0, 0.4864], ["C", 0.8333, 0.3333, 0.4864], ["C", 0.0, 0.6667, 0.4864], ["C", 0.0, 0.1667, 0.4864], ["Si", 0.1667, 0.5, 0.4484], ["Si", 0.3333, 0.8333, 0.4484], ["Si", 0.1667, 1.0, 0.4484], ["Si", 0.3333, 0.3333, 0.4484], ["Si", 0.5, 0.6667, 0.4484], ["Si", 0.5, 0.1667, 0.4484], ["Si", 0.6667, 0.5, 0.4484], ["Si", 0.8333, 0.8333, 0.4484], ["Si", 0.6667, 1.0, 0.4484], ["Si", 0.8333, 0.3333, 0.4484], ["Si", 0.0, 0.6667, 0.4484], ["Si", 0.0, 0.1667, 0.4484], ["C", 0.1667, 0.6667, 0.4357], ["C", 0.3333, 0.0, 0.4357], ["C", 0.1667, 0.1667, 0.4357], ["C", 0.3333, 0.5, 0.4357], ["C", 0.5, 0.8333, 0.4357], ["C", 0.5, 0.3333, 0.4357], ["C", 0.6667, 0.6667, 0.4357], ["C", 0.8333, 0.0, 0.4357], ["C", 0.6667, 0.1667, 0.4357], ["C", 0.8333, 0.5, 0.4357], ["C", 0.0, 0.8333, 0.4357], ["C", 0.0, 0.3333, 0.4357], ["Si", 0.1667, 0.6667, 0.3979], ["Si", 0.3333, 0.0, 0.3979], ["Si", 0.1667, 0.1667, 0.3979], ["Si", 0.3333, 0.5, 0.3979], ["Si", 0.5, 0.8333, 0.3979], ["Si", 0.5, 0.3333, 0.3979], ["Si", 0.6667, 0.6667, 0.3979], ["Si", 0.8333, 0.0, 0.3979], ["Si", 0.6667, 0.1667, 0.3979], ["Si", 0.8333, 0.5, 0.3979], ["Si", 0.0, 0.8333, 0.3979], ["Si", 0.0, 0.3333, 0.3979], ["C", 1.0, 0.5, 0.3854], ["C", 0.1667, 0.8333, 0.3854], ["C", 0.0, 0.0, 0.3854], ["C", 0.1667, 0.3333, 0.3854], ["C", 0.3333, 0.6667, 0.3854], ["C", 0.3333, 0.1667, 0.3854], ["C", 0.5, 0.5, 0.3854], ["C", 0.6667, 0.8333, 0.3854], ["C", 0.5, 1.0, 0.3854], ["C", 0.6667, 0.3333, 0.3854], ["C", 0.8333, 0.6667, 0.3854], ["C", 0.8333, 0.1667, 0.3854], ["Si", 1.0, 0.5, 0.3474], ["Si", 0.1667, 0.8333, 0.3474], ["Si", 0.0, 0.0, 0.3474], ["Si", 0.1667, 0.3333, 0.3474], ["Si", 0.3333, 0.6667, 0.3474], ["Si", 0.3333, 0.1667, 0.3474], ["Si", 0.5, 0.5, 0.3474], ["Si", 0.6667, 0.8333, 0.3474], ["Si", 0.5, 1.0, 0.3474], ["Si", 0.6667, 0.3333, 0.3474], ["Si", 0.8333, 0.6667, 0.3474], ["Si", 0.8333, 0.1667, 0.3474], ["C", 0.1667, 0.6667, 0.3348], ["C", 0.3333, 0.0, 0.3348], ["C", 0.1667, 0.1667, 0.3348], ["C", 0.3333, 0.5, 0.3348], ["C", 0.5, 0.8333, 0.3348], ["C", 0.5, 0.3333, 0.3348], ["C", 0.6667, 0.6667, 0.3348], ["C", 0.8333, 0.0, 0.3348], ["C", 0.6667, 0.1667, 0.3348], ["C", 0.8333, 0.5, 0.3348], ["C", 0.0, 0.8333, 0.3348], ["C", 0.0, 0.3333, 0.3348], ["H", 0.1667, 0.6667, 0.3134], ["H", 0.3333, 0.0, 0.3134], ["H", 0.1667, 0.1667, 0.3134], ["H", 0.3333, 0.5, 0.3134], ["H", 0.5, 0.8333, 0.3134], ["H", 0.5, 0.3333, 0.3134], ["H", 0.6667, 0.6667, 0.3134], ["H", 0.8333, 0.0, 0.3134], ["H", 0.6667, 0.1667, 0.3134], ["H", 0.8333, 0.5, 0.3134], ["H", 0.0, 0.8333, 0.3134], ["H", 0.0, 0.3333, 0.3134], ["Si", 0.9946, 0.4996, 0.9991], ["Si", 0.1696, 0.8313, 0.0078], ["Si", 0.0006, 0.0015, 0.009], ["Si", 0.1685, 0.3324, 0.9984], ["Si", 0.3343, 0.6695, 0.998], ["Si", 0.3224, 0.1525, 0.9981], ["Si", 0.5017, 0.5016, 0.9994], ["Si", 0.667, 0.8275, 0.9981], ["Si", 0.505, 0.9996, 0.999], ["Si", 0.6675, 0.3338, 0.9981], ["Si", 0.8286, 0.6625, 0.0002], ["Si", 0.838, 0.1674, 0.9986], ["C", 0.1646, 0.6629, 0.0129], ["C", 0.3361, 0.9977, 0.0132], ["C", 0.1677, 0.167, 0.0136], ["C", 0.3331, 0.5009, 0.0116], ["C", 0.503, 0.8325, 0.0116], ["C", 0.4938, 0.3262, 0.0104], ["C", 0.6674, 0.6661, 0.0133], ["C", 0.8311, 0.997, 0.0126], ["C", 0.6701, 0.1675, 0.0118], ["C", 0.8311, 0.4995, 0.013], ["C", 0.0006, 0.8321, 0.0125], ["C", 0.0021, 0.3351, 0.0115], ["Si", 0.1667, 0.665, 0.0511], ["Si", 0.3353, 0.0007, 0.0512], ["Si", 0.1681, 0.1686, 0.0514], ["Si", 0.3335, 0.5007, 0.0496], ["Si", 0.5009, 0.8327, 0.0497], ["Si", 0.4989, 0.332, 0.0492], ["Si", 0.6658, 0.6659, 0.0505], ["Si", 0.8316, 0.9997, 0.0511], ["Si", 0.6678, 0.1674, 0.0497], ["Si", 0.8318, 0.4988, 0.0504], ["Si", 0.9994, 0.8322, 0.052], ["Si", 0.0001, 0.334, 0.0497], ["C", 0.1667, 0.5, 0.063], ["C", 0.3333, 0.8333, 0.063], ["C", 0.1667, 1.0, 0.063], ["C", 0.3333, 0.3333, 0.063], ["C", 0.5, 0.6667, 0.063], ["C", 0.5, 0.1667, 0.063], ["C", 0.6667, 0.5, 0.063], ["C", 0.8333, 0.8333, 0.063], ["C", 0.6667, 1.0, 0.063], ["C", 0.8333, 0.3333, 0.063], ["C", 0.0, 0.6667, 0.063], ["C", 0.0, 0.1667, 0.063], ["Si", 0.1667, 0.5, 0.1009], ["Si", 0.3333, 0.8333, 0.1009], ["Si", 0.1667, 1.0, 0.1009], ["Si", 0.3333, 0.3333, 0.1009], ["Si", 0.5, 0.6667, 0.1009], ["Si", 0.5, 0.1667, 0.1009], ["Si", 0.6667, 0.5, 0.1009], ["Si", 0.8333, 0.8333, 0.1009], ["Si", 0.6667, 1.0, 0.1009], ["Si", 0.8333, 0.3333, 0.1009], ["Si", 0.0, 0.6667, 0.1009], ["Si", 0.0, 0.1667, 0.1009], ["C", 0.1667, 0.6667, 0.1136], ["C", 0.3333, 0.0, 0.1136], ["C", 0.1667, 0.1667, 0.1136], ["C", 0.3333, 0.5, 0.1136], ["C", 0.5, 0.8333, 0.1136], ["C", 0.5, 0.3333, 0.1136], ["C", 0.6667, 0.6667, 0.1136], ["C", 0.8333, 0.0, 0.1136], ["C", 0.6667, 0.1667, 0.1136], ["C", 0.8333, 0.5, 0.1136], ["C", 0.0, 0.8333, 0.1136], ["C", 0.0, 0.3333, 0.1136], ["Si", 0.1667, 0.6667, 0.1514], ["Si", 0.3333, 0.0, 0.1514], ["Si", 0.1667, 0.1667, 0.1514], ["Si", 0.3333, 0.5, 0.1514], ["Si", 0.5, 0.8333, 0.1514], ["Si", 0.5, 0.3333, 0.1514], ["Si", 0.6667, 0.6667, 0.1514], ["Si", 0.8333, 0.0, 0.1514], ["Si", 0.6667, 0.1667, 0.1514], ["Si", 0.8333, 0.5, 0.1514], ["Si", 0.0, 0.8333, 0.1514], ["Si", 0.0, 0.3333, 0.1514], ["C", 1.0, 0.5, 0.1639], ["C", 0.1667, 0.8333, 0.1639], ["C", 0.0, 0.0, 0.1639], ["C", 0.1667, 0.3333, 0.1639], ["C", 0.3333, 0.6667, 0.1639], ["C", 0.3333, 0.1667, 0.1639], ["C", 0.5, 0.5, 0.1639], ["C", 0.6667, 0.8333, 0.1639], ["C", 0.5, 1.0, 0.1639], ["C", 0.6667, 0.3333, 0.1639], ["C", 0.8333, 0.6667, 0.1639], ["C", 0.8333, 0.1667, 0.1639], ["Si", 1.0, 0.5, 0.2019], ["Si", 0.1667, 0.8333, 0.2019], ["Si", 0.0, 0.0, 0.2019], ["Si", 0.1667, 0.3333, 0.2019], ["Si", 0.3333, 0.6667, 0.2019], ["Si", 0.3333, 0.1667, 0.2019], ["Si", 0.5, 0.5, 0.2019], ["Si", 0.6667, 0.8333, 0.2019], ["Si", 0.5, 1.0, 0.2019], ["Si", 0.6667, 0.3333, 0.2019], ["Si", 0.8333, 0.6667, 0.2019], ["Si", 0.8333, 0.1667, 0.2019], ["C", 0.1667, 0.6667, 0.2145], ["C", 0.3333, 0.0, 0.2145], ["C", 0.1667, 0.1667, 0.2145], ["C", 0.3333, 0.5, 0.2145], ["C", 0.5, 0.8333, 0.2145], ["C", 0.5, 0.3333, 0.2145], ["C", 0.6667, 0.6667, 0.2145], ["C", 0.8333, 0.0, 0.2145], ["C", 0.6667, 0.1667, 0.2145], ["C", 0.8333, 0.5, 0.2145], ["C", 0.0, 0.8333, 0.2145], ["C", 0.0, 0.3333, 0.2145], ["H", 0.1667, 0.6667, 0.236], ["H", 0.3333, 0.0, 0.236], ["H", 0.1667, 0.1667, 0.236], ["H", 0.3333, 0.5, 0.236], ["H", 0.5, 0.8333, 0.236], ["H", 0.5, 0.3333, 0.236], ["H", 0.6667, 0.6667, 0.236], ["H", 0.8333, 0.0, 0.236], ["H", 0.6667, 0.1667, 0.236], ["H", 0.8333, 0.5, 0.236], ["H", 0.0, 0.8333, 0.236], ["H", 0.0, 0.3333, 0.236], ["O", 0.7873, 0.6291, 0.7736], ["O", 0.1727, 0.3108, 0.9667], ["Ba", 0.2937, 0.8838, 0.9326], ["Ba", 0.0256, 0.2793, 0.8613], ["Ba", 0.6806, 0.247, 0.6829], ["O", 0.2335, 0.3238, 0.8289], ["O", 0.5204, 0.0217, 0.6544], ["Ba", 0.6649, 0.3551, 0.8786], ["O", 0.6681, 0.8204, 0.5825], ["O", 0.6841, 0.3492, 0.9659], ["O", 0.8104, 0.4654, 0.7239], ["O", 0.0599, 0.0316, 0.6858], ["O", 0.9916, 0.2295, 0.715], ["O", 0.827, 0.8151, 0.6268], ["O", 0.028, 0.1734, 0.6387], ["O", 0.3403, 0.5059, 0.6706], ["Ba", 0.3362, 0.8616, 0.6143], ["O", 0.8388, 0.6766, 0.968], ["O", 0.198, 0.676, 0.8923], ["O", 0.0968, 0.9361, 0.6328], ["Ba", 0.0873, 0.4387, 0.6167], ["O", 0.6914, 0.5268, 0.9245], ["O", 0.8992, 0.4465, 0.9134], ["Ba", 0.6345, 0.7159, 0.7405], ["O", 0.3626, 0.0784, 0.8219], ["O", 0.5306, 0.7366, 0.6293], ["O", 0.4485, 0.136, 0.905], ["Ti", 0.1341, 0.2385, 0.7983], ["O", 0.6903, 0.3142, 0.775], ["O", 0.1204, 0.7319, 0.6858], ["Ba", 0.2545, 0.1194, 0.8671], ["Ti", 0.8573, 0.8466, 0.8796], ["Ti", 0.6285, 0.6783, 0.6107], ["Ba", 0.7845, 0.903, 0.8033], ["Ti", 0.1947, 0.975, 0.8041], ["Ba", 0.0674, 0.7796, 0.737], ["Ba", 0.5269, 0.0372, 0.7558], ["O", 0.7308, 0.8136, 0.8532], ["O", 0.9883, 0.5159, 0.967], ["O", 0.522, 0.4249, 0.7495], ["O", 0.8922, 0.9282, 0.734], ["O", 0.69, 0.0099, 0.7183], ["O", 0.5248, 0.016, 0.583], ["Ti", 0.7054, 0.4589, 0.7533], ["Ti", 0.6364, 0.6641, 0.9381], ["O", 0.1457, 0.5865, 0.7422], ["O", 0.312, 0.6621, 0.5841], ["Ba", 0.7275, 0.0277, 0.6183], ["O", 0.9498, 0.7387, 0.8736], ["O", 0.9478, 0.4883, 0.8593], ["O", 0.9763, 0.5097, 0.5824], ["Ba", 0.3967, 0.3152, 0.9332], ["Ti", 0.4987, 0.4851, 0.6699], ["Ba", 0.2669, 0.2302, 0.7289], ["Ba", 0.1807, 0.4889, 0.9316], ["O", 0.8515, 0.4164, 0.6479], ["O", 0.1341, 0.8355, 0.5826], ["O", 0.4548, 0.306, 0.6812], ["Ti", 0.8674, 0.5569, 0.9412], ["O", 0.4986, 0.005, 0.9671], ["Ti", 0.9876, 0.8569, 0.6015], ["O", 0.5939, 0.5149, 0.6358], ["O", 0.194, 0.375, 0.7737], ["O", 0.7711, 0.8104, 0.9134], ["Ba", 0.9066, 0.6459, 0.8228], ["O", 0.0093, 0.7153, 0.9255], ["O", 0.5208, 0.5246, 0.9675], ["O", 0.0513, 0.9385, 0.827], ["O", 0.6865, 0.8252, 0.9658], ["O", 0.5203, 0.5143, 0.5842], ["Ba", 0.117, 0.5006, 0.6934], ["O", 0.9986, 0.0033, 0.5823], ["O", 0.3229, 0.0188, 0.7297], ["O", 0.8504, 0.1524, 0.9668], ["Ba", 0.4444, 0.5744, 0.8678], ["O", 0.3608, 0.1689, 0.5827], ["Ba", 0.2864, 0.9977, 0.6782], ["Ba", 0.2839, 0.6462, 0.7837], ["O", 0.6287, 0.6273, 0.691], ["O", 0.2401, 0.3425, 0.892], ["Ba", 0.5255, 0.8149, 0.6781], ["Ba", 0.2999, 0.2741, 0.6181], ["Ti", 0.9739, 0.0054, 0.6536], ["O", 0.8027, 0.9687, 0.6717], ["O", 0.1525, 0.7967, 0.7921], ["Ba", 0.8718, 0.6518, 0.6675], ["O", 0.1941, 0.1167, 0.7817], ["O", 0.8376, 0.2076, 0.5829], ["O", 0.8336, 0.6769, 0.5835], ["O", 0.5656, 0.4478, 0.8482], ["Ba", 0.4802, 0.341, 0.8029], ["Ba", 0.6814, 0.1663, 0.9341], ["Ba", 0.941, 0.3348, 0.7559], ["O", 0.9459, 0.1766, 0.8055], ["Ba", 0.9636, 0.0123, 0.9421], ["O", 0.2757, 0.1026, 0.9673], ["Ba", 0.7167, 0.3872, 0.6038], ["Ti", 0.8739, 0.0379, 0.7086], ["O", 0.9867, 0.0346, 0.886], ["Ti", 0.012, 0.6136, 0.8886], ["O", 0.3174, 0.6824, 0.9666], ["O", 0.4798, 0.6114, 0.9199], ["O", 0.5476, 0.8214, 0.7785], ["O", 0.1722, 0.3306, 0.5827]]}, "structure_after_r2scan": {"lattice_angstrom": [[9.228, 5.328, 0.0], [-9.228, 5.328, 0.0], [0.0, 0.0, 49.886]], "sites_fractional": [["Si", 0.9988, 0.5022, 0.5502], ["Si", 0.1616, 0.8328, 0.5493], ["Si", 0.0001, 0.0038, 0.5487], ["Si", 0.1694, 0.3345, 0.5503], ["Si", 0.3287, 0.665, 0.5514], ["Si", 0.3364, 0.1642, 0.5506], ["Si", 0.5023, 0.5057, 0.5506], ["Si", 0.6657, 0.8326, 0.5499], ["Si", 0.5019, 0.0003, 0.5508], ["Si", 0.6643, 0.3334, 0.5397], ["Si", 0.8313, 0.6699, 0.5494], ["Si", 0.8381, 0.1774, 0.5509], ["C", 0.164, 0.6679, 0.5371], ["C", 0.3333, 0.9978, 0.5375], ["C", 0.1695, 0.1671, 0.5373], ["C", 0.3351, 0.5018, 0.5375], ["C", 0.4989, 0.8327, 0.5377], ["C", 0.498, 0.3358, 0.5367], ["C", 0.6668, 0.668, 0.5365], ["C", 0.8324, 0.0047, 0.538], ["C", 0.667, 0.1673, 0.5363], ["C", 0.832, 0.5027, 0.5365], ["C", 0.9972, 0.8347, 0.5363], ["C", 0.0034, 0.3379, 0.537], ["Si", 0.1668, 0.6667, 0.4995], ["Si", 0.3326, 0.9985, 0.4995], ["Si", 0.167, 0.1663, 0.4994], ["Si", 0.3339, 0.501, 0.4997], ["Si", 0.4989, 0.8325, 0.4998], ["Si", 0.4982, 0.3339, 0.4982], ["Si", 0.6663, 0.6672, 0.499], ["Si", 0.8333, 0.0012, 0.4996], ["Si", 0.6667, 0.1653, 0.4982], ["Si", 0.8342, 0.5015, 0.498], ["Si", 0.9993, 0.8337, 0.4989], ["Si", 0.0014, 0.3343, 0.4995], ["C", 0.1667, 0.5, 0.4864], ["C", 0.3333, 0.8333, 0.4864], ["C", 0.1667, 1.0, 0.4864], ["C", 0.3333, 0.3333, 0.4864], ["C", 0.5, 0.6667, 0.4864], ["C", 0.5, 0.1667, 0.4864], ["C", 0.6667, 0.5, 0.4864], ["C", 0.8333, 0.8333, 0.4864], ["C", 0.6667, 1.0, 0.4864], ["C", 0.8333, 0.3333, 0.4864], ["C", 0.0, 0.6667, 0.4864], ["C", 0.0, 0.1667, 0.4864], ["Si", 0.1667, 0.5, 0.4484], ["Si", 0.3333, 0.8333, 0.4484], ["Si", 0.1667, 1.0, 0.4484], ["Si", 0.3333, 0.3333, 0.4484], ["Si", 0.5, 0.6667, 0.4484], ["Si", 0.5, 0.1667, 0.4484], ["Si", 0.6667, 0.5, 0.4484], ["Si", 0.8333, 0.8333, 0.4484], ["Si", 0.6667, 1.0, 0.4484], ["Si", 0.8333, 0.3333, 0.4484], ["Si", 0.0, 0.6667, 0.4484], ["Si", 0.0, 0.1667, 0.4484], ["C", 0.1667, 0.6667, 0.4357], ["C", 0.3333, 0.0, 0.4357], ["C", 0.1667, 0.1667, 0.4357], ["C", 0.3333, 0.5, 0.4357], ["C", 0.5, 0.8333, 0.4357], ["C", 0.5, 0.3333, 0.4357], ["C", 0.6667, 0.6667, 0.4357], ["C", 0.8333, 0.0, 0.4357], ["C", 0.6667, 0.1667, 0.4357], ["C", 0.8333, 0.5, 0.4357], ["C", 0.0, 0.8333, 0.4357], ["C", 0.0, 0.3333, 0.4357], ["Si", 0.1667, 0.6667, 0.3979], ["Si", 0.3333, 0.0, 0.3979], ["Si", 0.1667, 0.1667, 0.3979], ["Si", 0.3333, 0.5, 0.3979], ["Si", 0.5, 0.8333, 0.3979], ["Si", 0.5, 0.3333, 0.3979], ["Si", 0.6667, 0.6667, 0.3979], ["Si", 0.8333, 0.0, 0.3979], ["Si", 0.6667, 0.1667, 0.3979], ["Si", 0.8333, 0.5, 0.3979], ["Si", 0.0, 0.8333, 0.3979], ["Si", 0.0, 0.3333, 0.3979], ["C", 1.0, 0.5, 0.3854], ["C", 0.1667, 0.8333, 0.3854], ["C", 0.0, 0.0, 0.3854], ["C", 0.1667, 0.3333, 0.3854], ["C", 0.3333, 0.6667, 0.3854], ["C", 0.3333, 0.1667, 0.3854], ["C", 0.5, 0.5, 0.3854], ["C", 0.6667, 0.8333, 0.3854], ["C", 0.5, 1.0, 0.3854], ["C", 0.6667, 0.3333, 0.3854], ["C", 0.8333, 0.6667, 0.3854], ["C", 0.8333, 0.1667, 0.3854], ["Si", 1.0, 0.5, 0.3474], ["Si", 0.1667, 0.8333, 0.3474], ["Si", 0.0, 0.0, 0.3474], ["Si", 0.1667, 0.3333, 0.3474], ["Si", 0.3333, 0.6667, 0.3474], ["Si", 0.3333, 0.1667, 0.3474], ["Si", 0.5, 0.5, 0.3474], ["Si", 0.6667, 0.8333, 0.3474], ["Si", 0.5, 1.0, 0.3474], ["Si", 0.6667, 0.3333, 0.3474], ["Si", 0.8333, 0.6667, 0.3474], ["Si", 0.8333, 0.1667, 0.3474], ["C", 0.1667, 0.6667, 0.3348], ["C", 0.3333, 0.0, 0.3348], ["C", 0.1667, 0.1667, 0.3348], ["C", 0.3333, 0.5, 0.3348], ["C", 0.5, 0.8333, 0.3348], ["C", 0.5, 0.3333, 0.3348], ["C", 0.6667, 0.6667, 0.3348], ["C", 0.8333, 0.0, 0.3348], ["C", 0.6667, 0.1667, 0.3348], ["C", 0.8333, 0.5, 0.3348], ["C", 0.0, 0.8333, 0.3348], ["C", 0.0, 0.3333, 0.3348], ["H", 0.1667, 0.6667, 0.3134], ["H", 0.3333, 0.0, 0.3134], ["H", 0.1667, 0.1667, 0.3134], ["H", 0.3333, 0.5, 0.3134], ["H", 0.5, 0.8333, 0.3134], ["H", 0.5, 0.3333, 0.3134], ["H", 0.6667, 0.6667, 0.3134], ["H", 0.8333, 0.0, 0.3134], ["H", 0.6667, 0.1667, 0.3134], ["H", 0.8333, 0.5, 0.3134], ["H", 0.0, 0.8333, 0.3134], ["H", 0.0, 0.3333, 0.3134], ["Si", 0.9952, 0.4983, 0.9989], ["Si", 0.1696, 0.8313, 0.0076], ["Si", 0.0005, 0.0008, 0.0094], ["Si", 0.1683, 0.3321, 0.9983], ["Si", 0.3346, 0.6694, 0.9979], ["Si", 0.3208, 0.1504, 0.998], ["Si", 0.5011, 0.5008, 0.999], ["Si", 0.6666, 0.8267, 0.9981], ["Si", 0.505, 0.9993, 0.9988], ["Si", 0.6681, 0.3327, 0.9975], ["Si", 0.8281, 0.6611, 0.9999], ["Si", 0.8383, 0.1671, 0.9986], ["C", 0.1646, 0.6628, 0.0127], ["C", 0.3362, 0.9973, 0.0132], ["C", 0.1673, 0.1664, 0.0136], ["C", 0.3333, 0.5005, 0.0114], ["C", 0.503, 0.8324, 0.0116], ["C", 0.4941, 0.3257, 0.0098], ["C", 0.6669, 0.6648, 0.0131], ["C", 0.8313, 0.9964, 0.0126], ["C", 0.6702, 0.167, 0.0115], ["C", 0.8312, 0.4984, 0.0127], ["C", 0.9996, 0.8309, 0.0127], ["C", 0.0023, 0.3344, 0.0116], ["Si", 0.1667, 0.6653, 0.051], ["Si", 0.3354, 0.0004, 0.0511], ["Si", 0.168, 0.1686, 0.0514], ["Si", 0.3335, 0.5007, 0.0494], ["Si", 0.5009, 0.8325, 0.0495], ["Si", 0.4988, 0.3316, 0.0489], ["Si", 0.6655, 0.6653, 0.0503], ["Si", 0.8317, 0.9997, 0.0511], ["Si", 0.668, 0.1675, 0.0495], ["Si", 0.8315, 0.4983, 0.0501], ["Si", 0.9991, 0.8317, 0.0521], ["Si", 0.0, 0.3341, 0.0496], ["C", 0.1667, 0.5, 0.063], ["C", 0.3333, 0.8333, 0.063], ["C", 0.1667, 1.0, 0.063], ["C", 0.3333, 0.3333, 0.063], ["C", 0.5, 0.6667, 0.063], ["C", 0.5, 0.1667, 0.063], ["C", 0.6667, 0.5, 0.063], ["C", 0.8333, 0.8333, 0.063], ["C", 0.6667, 1.0, 0.063], ["C", 0.8333, 0.3333, 0.063], ["C", 0.0, 0.6667, 0.063], ["C", 0.0, 0.1667, 0.063], ["Si", 0.1667, 0.5, 0.1009], ["Si", 0.3333, 0.8333, 0.1009], ["Si", 0.1667, 1.0, 0.1009], ["Si", 0.3333, 0.3333, 0.1009], ["Si", 0.5, 0.6667, 0.1009], ["Si", 0.5, 0.1667, 0.1009], ["Si", 0.6667, 0.5, 0.1009], ["Si", 0.8333, 0.8333, 0.1009], ["Si", 0.6667, 1.0, 0.1009], ["Si", 0.8333, 0.3333, 0.1009], ["Si", 0.0, 0.6667, 0.1009], ["Si", 0.0, 0.1667, 0.1009], ["C", 0.1667, 0.6667, 0.1136], ["C", 0.3333, 0.0, 0.1136], ["C", 0.1667, 0.1667, 0.1136], ["C", 0.3333, 0.5, 0.1136], ["C", 0.5, 0.8333, 0.1136], ["C", 0.5, 0.3333, 0.1136], ["C", 0.6667, 0.6667, 0.1136], ["C", 0.8333, 0.0, 0.1136], ["C", 0.6667, 0.1667, 0.1136], ["C", 0.8333, 0.5, 0.1136], ["C", 0.0, 0.8333, 0.1136], ["C", 0.0, 0.3333, 0.1136], ["Si", 0.1667, 0.6667, 0.1514], ["Si", 0.3333, 0.0, 0.1514], ["Si", 0.1667, 0.1667, 0.1514], ["Si", 0.3333, 0.5, 0.1514], ["Si", 0.5, 0.8333, 0.1514], ["Si", 0.5, 0.3333, 0.1514], ["Si", 0.6667, 0.6667, 0.1514], ["Si", 0.8333, 0.0, 0.1514], ["Si", 0.6667, 0.1667, 0.1514], ["Si", 0.8333, 0.5, 0.1514], ["Si", 0.0, 0.8333, 0.1514], ["Si", 0.0, 0.3333, 0.1514], ["C", 1.0, 0.5, 0.1639], ["C", 0.1667, 0.8333, 0.1639], ["C", 0.0, 0.0, 0.1639], ["C", 0.1667, 0.3333, 0.1639], ["C", 0.3333, 0.6667, 0.1639], ["C", 0.3333, 0.1667, 0.1639], ["C", 0.5, 0.5, 0.1639], ["C", 0.6667, 0.8333, 0.1639], ["C", 0.5, 1.0, 0.1639], ["C", 0.6667, 0.3333, 0.1639], ["C", 0.8333, 0.6667, 0.1639], ["C", 0.8333, 0.1667, 0.1639], ["Si", 1.0, 0.5, 0.2019], ["Si", 0.1667, 0.8333, 0.2019], ["Si", 0.0, 0.0, 0.2019], ["Si", 0.1667, 0.3333, 0.2019], ["Si", 0.3333, 0.6667, 0.2019], ["Si", 0.3333, 0.1667, 0.2019], ["Si", 0.5, 0.5, 0.2019], ["Si", 0.6667, 0.8333, 0.2019], ["Si", 0.5, 1.0, 0.2019], ["Si", 0.6667, 0.3333, 0.2019], ["Si", 0.8333, 0.6667, 0.2019], ["Si", 0.8333, 0.1667, 0.2019], ["C", 0.1667, 0.6667, 0.2145], ["C", 0.3333, 0.0, 0.2145], ["C", 0.1667, 0.1667, 0.2145], ["C", 0.3333, 0.5, 0.2145], ["C", 0.5, 0.8333, 0.2145], ["C", 0.5, 0.3333, 0.2145], ["C", 0.6667, 0.6667, 0.2145], ["C", 0.8333, 0.0, 0.2145], ["C", 0.6667, 0.1667, 0.2145], ["C", 0.8333, 0.5, 0.2145], ["C", 0.0, 0.8333, 0.2145], ["C", 0.0, 0.3333, 0.2145], ["H", 0.1667, 0.6667, 0.236], ["H", 0.3333, 0.0, 0.236], ["H", 0.1667, 0.1667, 0.236], ["H", 0.3333, 0.5, 0.236], ["H", 0.5, 0.8333, 0.236], ["H", 0.5, 0.3333, 0.236], ["H", 0.6667, 0.6667, 0.236], ["H", 0.8333, 0.0, 0.236], ["H", 0.6667, 0.1667, 0.236], ["H", 0.8333, 0.5, 0.236], ["H", 0.0, 0.8333, 0.236], ["H", 0.0, 0.3333, 0.236], ["O", 0.8071, 0.5994, 0.771], ["O", 0.1731, 0.3095, 0.9666], ["Ba", 0.2947, 0.8797, 0.9332], ["Ba", 0.0474, 0.2914, 0.863], ["Ba", 0.6816, 0.231, 0.6821], ["O", 0.2561, 0.3104, 0.8319], ["O", 0.5242, 0.0039, 0.6546], ["Ba", 0.6701, 0.3482, 0.8778], ["O", 0.6687, 0.8169, 0.5823], ["O", 0.6865, 0.347, 0.9652], ["O", 0.8251, 0.4293, 0.7234], ["O", 0.0769, 0.0353, 0.6845], ["O", 0.0033, 0.2052, 0.7183], ["O", 0.8287, 0.8073, 0.6263], ["O", 0.0255, 0.1623, 0.6371], ["O", 0.3462, 0.4902, 0.6709], ["Ba", 0.339, 0.8496, 0.6141], ["O", 0.8385, 0.6743, 0.9676], ["O", 0.1986, 0.6682, 0.8918], ["O", 0.0978, 0.9247, 0.6328], ["Ba", 0.0771, 0.4279, 0.616], ["O", 0.6933, 0.5238, 0.9237], ["O", 0.8955, 0.4379, 0.9133], ["Ba", 0.6518, 0.6962, 0.7421], ["O", 0.3598, 0.0609, 0.8242], ["O", 0.5322, 0.7281, 0.6286], ["O", 0.4485, 0.1253, 0.9051], ["Ti", 0.1554, 0.233, 0.801], ["O", 0.6979, 0.2826, 0.7745], ["O", 0.1222, 0.7068, 0.6838], ["Ba", 0.2448, 0.0921, 0.8682], ["Ti", 0.8635, 0.849, 0.8821], ["Ti", 0.6308, 0.6706, 0.61], ["Ba", 0.7839, 0.9171, 0.8094], ["Ti", 0.197, 0.9634, 0.8045], ["Ba", 0.0761, 0.7595, 0.7371], ["Ba", 0.5378, 0.0152, 0.7536], ["O", 0.729, 0.8117, 0.8572], ["O", 0.9911, 0.5113, 0.9667], ["O", 0.5364, 0.3975, 0.748], ["O", 0.9075, 0.8921, 0.7301], ["O", 0.7004, 0.9762, 0.7194], ["O", 0.5235, 0.0132, 0.5828], ["Ti", 0.7184, 0.4282, 0.7521], ["Ti", 0.6423, 0.6639, 0.9387], ["O", 0.1682, 0.5751, 0.743], ["O", 0.3109, 0.6573, 0.5833], ["Ba", 0.7307, 0.0202, 0.6181], ["O", 0.9689, 0.7542, 0.8744], ["O", 0.9453, 0.4871, 0.8602], ["O", 0.9727, 0.505, 0.5819], ["Ba", 0.4057, 0.3095, 0.9335], ["Ti", 0.5036, 0.4682, 0.6698], ["Ba", 0.2762, 0.2116, 0.7282], ["Ba", 0.1958, 0.4922, 0.9315], ["O", 0.8422, 0.3977, 0.6459], ["O", 0.137, 0.8325, 0.5823], ["O", 0.4593, 0.2862, 0.6792], ["Ti", 0.8659, 0.5466, 0.9413], ["O", 0.4986, 0.0065, 0.967], ["Ti", 0.9885, 0.8497, 0.6011], ["O", 0.596, 0.5065, 0.6353], ["O", 0.2228, 0.3739, 0.7775], ["O", 0.7868, 0.813, 0.9161], ["Ba", 0.8974, 0.6366, 0.823], ["O", 0.0106, 0.7055, 0.9257], ["O", 0.5184, 0.5224, 0.967], ["O", 0.0451, 0.932, 0.825], ["O", 0.6866, 0.8257, 0.9659], ["O", 0.5213, 0.5108, 0.5835], ["Ba", 0.1185, 0.4778, 0.6944], ["O", 0.9984, 0.9971, 0.5822], ["O", 0.3329, 0.0015, 0.7279], ["O", 0.8517, 0.1521, 0.9668], ["Ba", 0.4659, 0.5625, 0.8667], ["O", 0.3645, 0.1717, 0.5823], ["Ba", 0.2871, 0.9767, 0.6771], ["Ba", 0.2969, 0.6421, 0.7855], ["O", 0.6359, 0.6063, 0.6914], ["O", 0.2606, 0.3393, 0.893], ["Ba", 0.5333, 0.797, 0.6785], ["Ba", 0.299, 0.2725, 0.6177], ["Ti", 0.9816, 0.9991, 0.6532], ["O", 0.8113, 0.9562, 0.6718], ["O", 0.1596, 0.7898, 0.7915], ["Ba", 0.8747, 0.6398, 0.6658], ["O", 0.2112, 0.1115, 0.782], ["O", 0.8363, 0.2024, 0.5827], ["O", 0.8336, 0.6738, 0.5829], ["O", 0.619, 0.469, 0.8434], ["Ba", 0.4959, 0.3194, 0.8018], ["Ba", 0.6831, 0.1573, 0.9335], ["Ba", 0.9629, 0.3234, 0.7582], ["O", 0.9698, 0.1869, 0.808], ["Ba", 0.9741, 0.0211, 0.9441], ["O", 0.2691, 0.0956, 0.9674], ["Ba", 0.7061, 0.3685, 0.6028], ["Ti", 0.8866, 0.0157, 0.7086], ["O", 0.9852, 0.0409, 0.8871], ["Ti", 0.0144, 0.6143, 0.8892], ["O", 0.3196, 0.683, 0.9665], ["O", 0.4928, 0.6198, 0.9188], ["O", 0.5635, 0.81, 0.7798], ["O", 0.1722, 0.3286, 0.5824]]}, "definitions": "The barrier for holes is the channel's valence edge less the insulator's, and that for electrons is the insulator's conduction edge less the channel's. By our own rule, the glass's valence edge passes over one filled level for every 20 anions, which in oxides usually puts it 0.2 to 0.7 eV under the highest, and with nitrogen can put it further. Its conduction edge passes over up to as many empty levels that are spread over fewer than ten atoms.", "run_times": ["r²SCAN and HSE06 on the channel's crystal (8 atoms): 8 s on 16 vCPUs (Intel Xeon).", "melt, quench and vibrations of the glass with PET-MAD, 6 runs (92 atoms): 1,592 to 2,067 s each on 4 vCPUs (AMD EPYC).", "r²SCAN relaxation of the glass in the DFT code, 6 runs (92 atoms): 388 to 968 s each on 16 vCPUs (Intel Xeon).", "levels of the glass in the DFT code, once with HSE06 and twice with dielectric-dependent PBE0, 6 runs (92 atoms): 387 to 538 s each on 16 vCPUs (Intel Xeon).", "melt and quench of the insulator on the channel with PET-MAD, 10 runs (272 atoms): 1,308 to 2,145 s each on 16 vCPUs (AMD EPYC).", "r²SCAN relaxation of the stack in the DFT code, 10 runs (368 atoms): 304 to 616 s each on 16 vCPUs (Intel Xeon)."]}